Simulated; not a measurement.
{"formula": "La2PdPt3Sn2", "space_group": "P3m1", "property": "plasma frequency and Fermi velocity", "method": {"name": "r²SCAN", "program": "The DFT code and BoltzTraP2 26.3.1", "known_error": "In our tests on 28 metals, its plasma frequencies missed the measured ones by 13% in the median and were mostly too high, most of all in the magnets Fe and FeSn, at 1.7 and 2.6 times the measured."}, "notes": ["BoltzTraP2 interpolated the bands from 396 irreducible k-points. The sums over the Fermi surface are at 300 K, without spin–orbit coupling. The plasma frequency is Drude's, unscreened. All electrons are taken to have one mean free path λ, which isn't calculated. Correlations that make electrons heavier are left out."], "structure": {"cell": {"a": 4.615, "c": 9.617}, "sites": [["La", "1a", 0, 0, 0], ["La", "1b", "1/3", "2/3", 0.4965], ["Pd", "1a", 0, 0, 0.6717], ["Pt", "1a", 0, 0, 0.3313], ["Pt", "1b", "1/3", "2/3", 0.1723], ["Pt", "1b", "1/3", "2/3", 0.8196], ["Sn", "1c", "2/3", "1/3", 0.2487], ["Sn", "1c", "2/3", "1/3", 0.7525]], "relaxed_in": "r²SCAN", "starting_structure": "a calculated one from the Open Quantum Materials Database"}, "values": {"plasma_frequency_eV": 4.97, "rms_fermi_velocity_1e5_m_per_s": 6.43, "resistivity_times_mean_free_path_1e-16_ohm_m2": 13.5, "lowest_plasma_frequency_eV": 3.9, "highest_plasma_frequency_eV": 5.43, "resistivity_times_mean_free_path_along_best_axis_1e-16_ohm_m2": 11.6, "resistivity_times_mean_free_path_along_worst_axis_1e-16_ohm_m2": 20.6}, "ground_state": {"method": "r²SCAN", "program": "dft", "energy_above_hull_meV_per_atom": 49, "magnetic_order": "none"}, "notes_on_the_results": {"notes": ["The plasma frequency is 5.43 eV in the ab plane and 3.90 along c, with a root mean square of 4.97. On their own k-mesh, these sums have 0.51 states per eV and atom at the Fermi level.", "The resistivity times λ is 11.6 × 10⁻¹⁶ Ω m² in the ab plane and 20.6 along c, with a harmonic mean of 13.5."]}, "run_times": {"this_property": ["r²SCAN single point with band energies (8 atoms, 300 k-points, bands at 58 k-points): 24 s on 4 vCPUs (AMD EPYC).", "r²SCAN single point with band energies, 4 runs (8 atoms, 300 k-points): from 13 s (bands at 144 k-points) to 33 s (bands at 320 k-points) on 16 vCPUs, summing to 92 s.", "BoltzTraP2, band interpolation and Boltzmann transport, 3 runs (8 atoms, 7 bands): from 9 s (58 irreducible k-points) to 11 s (396 irreducible k-points) on 4 vCPUs (AMD EPYC), summing to 31 s.", "Together these used 28 vCPU-minutes."]}}